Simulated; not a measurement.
{"formula": "Mg5Rh2Pd", "space_group": "Pbam", "property": "Bader charges", "method": {"name": "r²SCAN, with Bader's analysis of the density", "program": "our DFT code", "known_error": "In our tests on over 100 crystals, our DFT code's and VASP's mean charges of an element differed by 0.01 e in the median, and by about 0.3 e at most, in perchlorates, where our DFT code's match a calculation with all the electrons."}, "notes": ["Sites are numbered by element in the order of the structure's list, and are given only where an element's atoms differ by 0.05 e or more.", "A Bader charge is not an oxidation state: in a salt it's usually smaller, and in an alloy it also counts how the atoms share the space.", "Our own script averages the atoms' charges, and gives any maximum of the density on a bond between two like atoms of a non-metal or metalloid to those atoms.", "Electrons between the atoms, as in an electride, count as an atom's unless the density has a maximum there."], "values": {"mean_charges_e": {"Mg": 1.52, "Rh": -2.69, "Pd": -2.23}, "charges_of_unlike_sites_e": {"Mg1": 1.54, "Mg2": 1.49, "Mg3": 1.54}, "mean_basin_volumes_Å3": {"Mg": 6.0, "Rh": 34.8, "Pd": 30.4}}, "structure": {"cell": {"a": 5.532, "b": 10.784, "c": 4.362}, "sites": [["Mg", "2a", 0, 0, 0], ["Mg", "4g", 0.1138, 0.2651, 0], ["Mg", "4h", 0.174, 0.608, 0.5], ["Rh", "4h", 0.1647, 0.8632, 0.5], ["Pd", "2c", 0, 0.5, 0]], "relaxed_in": "r²SCAN", "starting_structure": "a calculated one from the Alexandria database"}, "ground_state": {"method": "r²SCAN", "program": "our DFT code", "energy_above_hull_meV_per_atom": 43, "magnetic_order": "none"}, "run_times": {"this_property": ["Our DFT code, r²SCAN single point with Bader charges (16 atoms, 378 k-points): 22 s on 16 vCPUs (AMD EPYC)."]}}